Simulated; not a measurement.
{"material": "amorphous Si₆₇B₂₁Al₁₂ oxide", "family": "silicate glasses and oxynitrides", "design": {"base": "Si", "second": "B", "second_percent": 21, "third": "Al", "third_percent": 12, "fourth": null, "fourth_percent": 0, "nitrogen": 0}, "nominal_atomic_percent": {"Al": 4.23, "B": 7.41, "O": 64.73, "Si": 23.63}, "method": "One cell of this glass, which learned potentials quenched from the melt and DFT then relaxed. One cell's values scatter about the glass's. Springs kept the hot anions from pairing. So fast a quench leaves more disorder than a real glass has, and the composition may really crystallise or unmix. VASP then calculated the cells in r²SCAN+rVV10 at one k-point, without spin. A cell counts as relaxed if no force is over 0.15 eV/Å. A learned potential proposes how the ions follow a strain or a field, and directions in which it slides are pinned. That can leave one cell's modulus a fifth too high. The moduli are Voigt's averages, an upper bound. Neighbours are counted within 1.32 times the cation's usual distance to its three nearest anions, and their means are over the cations. The mean bond length averages each kind of bond's median. The formation energy is from the elements' crystals and molecules, whose runs had their own cutoff and k-meshes, with no correction. The electrons' responses are plain r²SCAN's. The spectrum is of independent electrons on a finer mesh, with the empty bands raised by HSE06's shift. Tauc's line is fitted where α is 30,000 to 200,000 per cm, and no gap is given where it ends well below the cells' lowest transitions. The index is at 633 nm, from ε∞ in a finite field, with that spectrum's dispersion.", "check_against_measurements": {"summary": "Against measurements on dense films and bulk glasses of oxides and oxynitrides, this method's mean error, and its root-mean-square error in a change, were: density 1% low and 5% (45 cases); Young's modulus 18% low and 21% (29 cases); index 1% high and 3% (34 cases); dielectric constant κ 3% low and 37% (76 cases); Tauc gap 13% low and 23% (31 cases, and 1 with no value). Over amorphous materials of all sorts, they were 1% high and 2% for 50 bond lengths, and 1% high and 13% for 53 coordination numbers. No formation energy or thermal conductivity was compared.", "properties": {"density": {"bar": "met", "least_change_taken_as_resolved": "12%"}, "Young's modulus": {"bar": "missed, with an error in a change of 21% (23% among films), against a bar of 11% and 64% for predicting no change", "least_change_taken_as_resolved": "26%"}, "refractive index": {"bar": "missed, with an error in a change of 4.1% among films, against a bar of 3.5% and 19% for predicting no change", "least_change_taken_as_resolved": "7%"}, "dielectric constant κ": {"bar": "missed, with an error in a change of 37% (45% among films), against a bar of 15% and 90% for predicting no change", "least_change_taken_as_resolved": "57%"}, "Tauc gap": {"bar": "missed, with an error in a change of 23%, against a bar of 9% and 39% for predicting no change", "least_change_taken_as_resolved": "26%"}, "mean bond length": {"bar": "missed, with an error in a change of 2.7% among films, against a bar of 2% and 22% for predicting no change", "least_change_taken_as_resolved": "4%"}, "mean coordination number": {"bar": "missed, with an error in a change of 13% (15% among films), against a bar of 10% and 69% for predicting no change", "least_change_taken_as_resolved": "17%"}}}, "atoms_in_the_cell": {"Al": 4, "B": 8, "O": 66, "Si": 24}, "density_g_per_cm3": 2.243, "youngs_modulus_gpa": 65.337, "mean_coordination": 3.778, "mean_bond_length_angstrom": 1.591, "formation_energy_ev_per_atom": -2.896, "bulk_modulus_gpa": 42.682, "shear_modulus_gpa": 26.242, "failures": [], "structure_from_the_learned_potential": {"cubic_cell_side_angstrom": 11.249, "positions_angstrom": {"Al": [[10.34, 5.96, 2.896], [9.995, 5.058, 0.388], [0.315, 5.966, 8.732], [3.045, 1.038, 10.077]], "B": [[8.622, 2.034, 4.025], [5.966, 10.968, 1.365], [5.816, 4.496, 1.626], [3.883, 1.404, 6.52], [3.708, 7.161, 10.439], [1.621, 2.58, 6.144], [10.973, 1.386, 4.986], [4.038, 10.33, 5.627]], "O": [[7.18, 0.238, 9.096], [4.565, 4.707, 2.163], [2.855, 6.263, 11.084], [2.988, 8.898, 7.619], [10.059, 8.246, 5.152], [9.696, 0.193, 8.097], [3.204, 8.351, 10.138], [2.005, 0.018, 2.71], [6.405, 3.348, 9.304], [2.857, 10.256, 4.963], [9.007, 5.846, 3.927], [0.435, 0.257, 4.804], [1.78, 3.981, 0.52], [0.405, 6.706, 3.63], [9.582, 6.539, 1.315], [0.559, 2.067, 1.952], [1.346, 7.747, 5.865], [4.592, 2.231, 7.347], [4.726, 2.486, 3.556], [4.887, 9.283, 5.701], [7.813, 8.26, 2.244], [8.731, 4.158, 10.942], [11.003, 4.558, 1.914], [6.331, 5.343, 0.7], [5.913, 4.353, 6.888], [5.009, 6.795, 10.163], [8.792, 2.357, 9.123], [9.253, 0.266, 10.711], [8.732, 4.163, 6.048], [0.214, 10.944, 0.765], [6.586, 3.432, 1.978], [2.631, 1.663, 5.971], [0.81, 9.216, 3.736], [9.63, 1.337, 4.621], [8.224, 4.943, 8.572], [0.364, 2.471, 5.574], [2.58, 10.769, 9.395], [8.836, 3.33, 3.638], [0.091, 5.724, 10.617], [0.909, 7.503, 8.437], [2.479, 1.14, 0.447], [2.279, 3.782, 3.1], [5.852, 1.039, 1.628], [6.154, 10.506, 0.099], [4.133, 4.715, 4.819], [10.589, 5.194, 7.623], [7.426, 8.65, 5.642], [6.693, 4.805, 4.478], [9.283, 8.948, 7.564], [4.788, 1.094, 9.997], [7.615, 7.379, 11.012], [9.611, 9.086, 0.582], [5.522, 6.72, 6.009], [4.466, 0.214, 6.259], [0.499, 9.822, 7.251], [8.561, 6.64, 6.681], [5.439, 7.797, 1.204], [5.083, 9.882, 9.033], [5.912, 10.105, 2.43], [7.349, 1.53, 3.768], [4.007, 4.267, 8.684], [5.744, 7.825, 3.757], [2.257, 2.291, 9.163], [1.692, 4.861, 9.173], [1.886, 3.679, 6.932], [10.801, 9.694, 9.673]], "Si": [[5.53, 5.171, 5.554], [6.217, 8.523, 2.415], [8.648, 7.872, 0.932], [10.313, 10.335, 11.071], [1.702, 5.225, 10.793], [8.0, 3.694, 9.556], [8.299, 4.568, 4.536], [2.542, 3.633, 8.408], [1.552, 10.594, 4.093], [5.789, 11.112, 9.853], [1.327, 0.689, 1.412], [1.133, 3.563, 1.958], [10.4, 9.978, 8.124], [6.139, 2.097, 2.801], [5.308, 3.491, 8.104], [3.899, 3.904, 3.423], [8.852, 8.147, 6.222], [5.915, 8.139, 5.331], [1.457, 8.494, 7.295], [3.494, 9.529, 9.039], [9.047, 5.219, 7.225], [8.697, 0.759, 9.252], [6.104, 6.821, 0.099], [0.329, 7.963, 4.619]]}}, "structure_relaxed_by_dft": {"cubic_cell_side_angstrom": 11.252, "positions_angstrom": {"Al": [[10.34, 5.969, 2.891], [10.004, 5.058, 0.39], [0.316, 5.954, 8.738], [3.038, 1.045, 10.072]], "B": [[8.629, 2.037, 4.029], [5.965, 10.961, 1.362], [5.815, 4.486, 1.613], [3.881, 1.406, 6.526], [3.706, 7.181, 10.443], [1.626, 2.601, 6.144], [10.982, 1.396, 4.993], [4.034, 10.325, 5.64]], "O": [[7.181, 0.247, 9.098], [4.567, 4.708, 2.162], [2.854, 6.281, 11.088], [2.99, 8.885, 7.623], [10.063, 8.257, 5.155], [9.703, 0.193, 8.095], [3.208, 8.381, 10.156], [2.011, 0.028, 2.714], [6.408, 3.345, 9.315], [2.854, 10.253, 4.971], [9.01, 5.853, 3.923], [0.446, 0.269, 4.812], [1.786, 3.988, 0.524], [0.401, 6.715, 3.626], [9.585, 6.539, 1.31], [0.558, 2.071, 1.947], [1.344, 7.747, 5.863], [4.589, 2.229, 7.359], [4.725, 2.488, 3.554], [4.88, 9.274, 5.711], [7.81, 8.253, 2.235], [8.74, 4.162, 10.947], [11.009, 4.566, 1.913], [6.325, 5.331, 0.675], [5.909, 4.339, 6.887], [5.006, 6.808, 10.154], [8.793, 2.361, 9.118], [9.255, 0.264, 10.708], [8.729, 4.162, 6.047], [0.208, 10.947, 0.778], [6.588, 3.425, 1.973], [2.637, 1.684, 5.963], [0.803, 9.232, 3.742], [9.638, 1.342, 4.628], [8.211, 4.943, 8.571], [0.365, 2.489, 5.578], [2.581, 10.789, 9.369], [8.846, 3.334, 3.635], [0.09, 5.721, 10.619], [0.899, 7.494, 8.434], [2.471, 1.14, 0.436], [2.281, 3.777, 3.103], [5.857, 1.029, 1.635], [6.155, 10.504, 0.091], [4.136, 4.717, 4.823], [10.592, 5.158, 7.647], [7.429, 8.644, 5.656], [6.697, 4.808, 4.48], [9.298, 8.947, 7.573], [4.782, 1.094, 9.998], [7.613, 7.379, 11.003], [9.61, 9.084, 0.573], [5.528, 6.716, 6.026], [4.458, 0.208, 6.277], [0.51, 9.824, 7.251], [8.593, 6.638, 6.686], [5.44, 7.774, 1.207], [5.081, 9.894, 9.023], [5.902, 10.089, 2.422], [7.349, 1.543, 3.779], [4.016, 4.267, 8.698], [5.756, 7.821, 3.771], [2.252, 2.301, 9.164], [1.704, 4.873, 9.183], [1.894, 3.699, 6.937], [10.819, 9.708, 9.677]], "Si": [[5.534, 5.169, 5.559], [6.213, 8.508, 2.419], [8.647, 7.869, 0.923], [10.317, 10.339, 11.078], [1.708, 5.237, 10.805], [8.002, 3.697, 9.565], [8.305, 4.572, 4.532], [2.545, 3.645, 8.416], [1.557, 10.606, 4.097], [5.791, 11.118, 9.85], [1.326, 0.69, 1.415], [1.134, 3.566, 1.961], [10.413, 9.984, 8.127], [6.141, 2.094, 2.803], [5.314, 3.485, 8.113], [3.9, 3.909, 3.424], [8.859, 8.15, 6.231], [5.916, 8.137, 5.347], [1.457, 8.486, 7.296], [3.492, 9.539, 9.035], [9.052, 5.209, 7.232], [8.702, 0.763, 9.249], [6.1, 6.814, 0.085], [0.328, 7.972, 4.616]]}}, "run_times": ["melt and quench on the learned potential PET-MAD-S 1.6 (with VASP's single points, to correct its pressure), 6 runs (102 atoms): 3,004 to 6,319 s each on 4 vCPUs (AMD EPYC, Intel Xeon).", "r²SCAN+rVV10 relaxation in VASP, 6 runs (102 atoms): 223 to 921 s each on 16 vCPUs (AMD EPYC, Intel Xeon).", "r²SCAN response to a field in VASP, 4 runs (102 atoms): 682 to 1,760 s each on 16 vCPUs (AMD EPYC, Intel Xeon).", "r²SCAN+rVV10 force constants in VASP, 4 runs (102 atoms): 602 to 826 s each on 16 vCPUs (AMD EPYC).", "r²SCAN+rVV10 elastic constants in VASP, 6 runs (102 atoms): 654 to 1,047 s each on 16 vCPUs (AMD EPYC, Intel Xeon).", "HSE06 levels in VASP, 4 runs (102 atoms): 137 to 168 s each on 16 vCPUs (AMD EPYC, Intel Xeon).", "r²SCAN optical spectrum in VASP, 4 runs (102 atoms): 417 to 656 s each on 16 vCPUs (AMD EPYC, Intel Xeon).", "r²SCAN response to a field in VASP (again, by damped steps, as the Born charges had missed their sum rule), 3 runs (102 atoms): 944 to 2,363 s each on 16 vCPUs (AMD EPYC, Intel Xeon)."]}